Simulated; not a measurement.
{"defect": "Ge in place of In", "passivant": "H", "place": "2.3 Å into the amorphous In₃GaZn₂O₈ from interface 1, amorphous In₃GaZn₂O₈ under amorphous Al₂O₃", "stack": "amorphous Al₂O₃ on amorphous In₃GaZn₂O₈", "series": ["H beside an impurity on one In site of amorphous In₃GaZn₂O₈ (at In3) in a stack of amorphous Al₂O₃ on amorphous In₃GaZn₂O₈, by the impurity"], "model": "The clean cell has 270 atoms and is 11.0 × 11.0 Å in the plane. It repeats 15 Å of amorphous In₃GaZn₂O₈ and 12 Å of amorphous Al₂O₃, with no vacuum. The periodic stack has 15 Å of amorphous In₃GaZn₂O₈ and 12 Å of amorphous Al₂O₃, with two abrupt interfaces and no hydrogen. Both glasses were melted and quenched together, with walls to keep their cations from mixing, on the learned potential NEP89, and then annealed on the learned potential PET-MAD, while a restraint kept the layers from polarising along the normal. This one was chosen from 8 that r²SCAN relaxed, by their energies, gaps, built-in fields and odd coordinations. It was quenched as InGaZnO₄, and In then replaced half of the Ga, evenly in depth and on the sites with more neighbours. r²SCAN aged it by keeping whichever of 882 local disturbances lowered it, and relaxed its atoms and its period at a fixed area. The glass rearranged on that replacement, with atoms moving by up to 2.1 Å, so a site may have other neighbours than in the InGaZnO₄ stack. It is one model of many possible local structures.", "method": "Plane-wave PAW DFT in our DFT code, with waves that fade out about a cutoff of 510 eV and end at 561, the one k-point (¼, ¼, ¼) and 0.01 eV of Gaussian smearing. The meta-GGA r²SCAN and the screened hybrid HSE06 each relaxed all the atoms, at a fixed lattice. The learned potential PET-MAD, which knows no charge, relaxed 44 starts of the bare defect and 84 with the passivant, and proposed their forms. Rough neutral single points, and then the relaxed states' orbitals, suggested which charges could be stable with the Fermi level between about -0.1 and 2.5 eV on HSE06's scale below. No charge past ±4 was tried, nor past ±2 in a cell that differs from the clean one only by an O atom or an added H. r²SCAN relaxed the likeliest forms, and any that were built by rule, with the charge +1 or 0 when bare and +2 or 0 with the passivant. In each charge that the bare defect or the passivated one held, it also relaxed any new form among the lowest two that another learned potential found from those forms and 32 or more distortions. For the bare and the passivated defect that search had two rounds, whose starts and forms are counted together, repeats included. The second had more and other distortions, and handed up to twice as many forms to r²SCAN. HSE06 relaxed the lowest of them, and further starts. Each charge's lowest state was then solved again with a free spin and a search for lower electronic states. A charge counts only if it stays at the defect, and its periodic images are removed by this study's own solution of Komsa and Pasquarello's model for layered dielectrics. The single points are only of the charges that HSE06 holds. So small a cell can't show a shallow level. A layer's band edges are calculated apart, in the same functional on a k-mesh, and lined up by the potential at its inner atoms. They are the bulk material's, and lack a thin layer's confinement, though a monolayer's are those of the lone sheet. A crystal's have r²SCAN's shift from spin–orbit coupling, which nothing else has, and a glass's lie in the tails of its bands. No energy has vibrations or temperature.", "known_errors": "Against 10 measured activation energies of H₂'s reaction with dangling bonds and of the H's loss, with zero-point terms, HSE06 was 0.35 eV off on average (16% of their size). That missed our marks, but beat predicting no change between like cases. The others' mean misses were: HISS 0.36 eV (17%), r²SCAN 0.39 eV (18%). At the Si and Ge of a channel, its barriers counted from H₂ in the gas were on average 0.33 eV too low (21%), and its energies to free an H atom 0.48 eV too high (18%). Some of the measured barriers count from H₂ dissolved in the oxide, which could move that first error by 0.1 eV (6%) either way. Those are all in Si, SiGe, SiC or SiO₂, and no other material's, passivant's or step's energy was checked. r²SCAN's anharmonic X–H stretches were on average 2.6% from 12 measured ones, some of them on free surfaces. That failed our check, as it did no better between like cases than predicting no change. Against 10 measured levels of dangling bonds at Si and SiC under SiO₂, HSE06 was 0.58 eV off on average (28% of the gap). That failed our check, as it did no better between like cases than predicting no change. On Si its +1/0 levels were on average 0.31 eV too low (28%), and its 0/−1 levels 0.13 eV too high (12%). On SiC those of a C adatom over a second-layer C, which may not be the measured centre, were 2.01 eV too high (62%). Against 46 measured levels of main-group defects in bulk crystals, placed in the middle of such stacks' channels, HSE06 gave a value for 43, and was 0.13 eV off on average (7% of the gap). That missed our marks, but beat predicting no change between like cases. Against 24 measured levels of transition metals placed likewise, HSE06 was 0.18 eV off on average (13% of the gap). That passed our check. Against 9 measured levels in insulators, which are less surely assigned, HSE06 gave a value for 7, and was 0.54 eV off on average (8% of the insulator's calculated gap), mostly too low. That missed our marks, but beat predicting no change between like cases. Against 36 measured valence offsets at insulators, HSE06 was 0.73 eV off on average (36% of their size), mostly too low. That missed our marks, but beat predicting no change between like cases. HSE06's isotropic hyperfine couplings were a median of 22% from 9 measured ones. That missed our marks, but beat predicting no change between like cases. A 4×4 k-mesh moved r²SCAN's formation energies of seven defects by up to 0.03 eV (about 1%) in a stack on Si that is 12 Å wide, and a Si vacancy's by 0.18 eV (about 5%) in one of 11 Å. The search for forms had one round unless the method says two, and it can miss a lower one, above all in a glass. After one round, a harder search put some charge over 0.1 eV lower in r²SCAN in 18 of 70 random defects, by 0.55 eV on average (19% of those formation energies) and up to 1.3. After two, a third round did so in 8 of 50 others, by 0.47 eV on average (23% of those formation energies) and up to 1.0. A state with fewer than two unpaired electrons had our DFT code's light search for lower electronic states, and its standard one lowered none of 180 such states. In 139 defects, VASP's r²SCAN levels on the same structures differed by 0.02 eV on average (0.8% of the first layer's HSE06 gap). In 73 cases drawn at random, a wider search from another seed found a passivated form over 0.1 eV lower in r²SCAN for 21, by up to 3.44 eV (74% of its binding energy). In 69 cases, VASP's r²SCAN binding energy on the same structures differed by 0.03 eV on average (0.5%).", "notes": ["The lone interstitial: In HSE06's charge +1 it brings the new bonds Ga18–O129, Ga18–O193, In23–O127, Zn43–O104 and O78–H271.", "In HSE06 the valence band of amorphous Al₂O₃ reaches into the gap of amorphous In₃GaZn₂O₈, to 0.16 eV, so a level or a Fermi level under that lies in that band.", "Bare: None of the other charges that were tried gave HSE06 a deep level in that range. This cell can't show a shallow level.", "With the passivant: Other charges were tried only in r²SCAN, which gave none that HSE06 took up. This cell can't show a shallow level."], "conventions": "Edges, levels and orbitals count from each functional's own valence edge of amorphous In₃GaZn₂O₈, where that layer comes nearest to the bare defect, though a lone interstitial inside that layer counts from the edge at its own place. A built-in field makes that edge vary with depth, which moves any energy that changes the charge. A binding energy is what it takes to remove the passivant, and a reaction energy is negative where passivation gives energy off. An energy at an edge or at mid-gap has the Fermi level there in amorphous In₃GaZn₂O₈, and each defect in its lowest held charge. Atoms keep their numbers in the clean stack, added ones follow those, and z runs across the layers. Each near atom is at its periodic image nearest the defect, so a bond may cross the cell's edge. An IAO charge is an atom's charge in our DFT code's intrinsic atomic orbitals.", "band_edges_eV": {"HSE06": {"amorphous In₃GaZn₂O₈": {"valence": 0.0, "conduction": 2.26}, "amorphous Al₂O₃": {"valence": 0.16, "conduction": 5.6}}, "HISS": {"amorphous In₃GaZn₂O₈": {"valence": 0.0, "conduction": 3.19}, "amorphous Al₂O₃": {"valence": 0.07, "conduction": 6.58}}, "TASK": {"amorphous In₃GaZn₂O₈": {"valence": 0.0, "conduction": 2.07}, "amorphous Al₂O₃": {"valence": 0.04, "conduction": 6.16}}, "r²SCAN": {"amorphous In₃GaZn₂O₈": {"valence": 0.0, "conduction": 1.18}, "amorphous Al₂O₃": {"valence": 0.15, "conduction": 4.52}}}, "binding_energy_eV": {"against a free H atom": {"at the valence edge": {"HSE06": 5.75, "HISS": 6.38, "r²SCAN": 4.8}, "at mid-gap": {"HSE06": 4.62, "HISS": 4.79, "r²SCAN": 4.21}, "at the conduction edge": {"HSE06": 3.49, "HISS": 3.19, "r²SCAN": 3.62}}, "against interstitial H, as found at one place 5.3 Å into the amorphous In₃GaZn₂O₈": {"at the valence edge, where HSE06 gives that the charge +1": {"HSE06": -0.07, "r²SCAN": -0.16}, "at mid-gap, where HSE06 gives that the charge +1": {"HSE06": -0.07, "r²SCAN": -0.16}, "at the conduction edge, where HSE06 gives that the charge +1": {"HSE06": -0.07, "r²SCAN": -0.16}}}, "reaction_energy_at_mid-gap_eV": {"exchanging atoms with H₂ molecules": {"HSE06": -2.35, "HISS": -2.53, "r²SCAN": -1.88}}, "effect on the gap of amorphous In₃GaZn₂O₈": {"bare, it has the charge +1 across the gap, as a fixed charge or an ionised donor; with the passivant, it has the charge +2 across the gap, as a fixed charge or an ionised donor": ["HSE06", "HISS", "r²SCAN"]}, "lowest_held_charges_as_the_Fermi_level_rises_through_that_gap": {"bare": {"HSE06": ["+1"], "HISS": ["+1"], "TASK": ["+1"], "r²SCAN": ["+1"]}, "passivated": {"HSE06": ["+2"], "HISS": ["+2"], "r²SCAN": ["+2"]}}, "charge_transition_levels_eV": {"bare": "No deep level was found.", "passivated": "No deep level was found."}, "agreement_of_the_functionals": {"spread_of_the_binding_energy_at_mid-gap": "0.58 eV, or 13% of HSE06's binding energy", "all_give_the_reaction_with_the_elements_one_sign": true, "all_give_one_effect_on_the_gap": true}, "bare_at_mid-gap_in_HSE06": [{"charge": "+1", "net_spin_moment_mu_B": 0, "atoms": [{"atom": "Ge271", "bonds_angstrom": {"O268": 1.779, "O138": 1.833, "O74": 1.879, "O103": 1.903, "O266": 1.909}, "iao_charge": 1.51}], "new_bonds_angstrom": {"O74–Ge271": 1.88, "O103–Ge271": 1.9, "O138–Ge271": 1.83, "O266–Ge271": 1.91, "O268–Ge271": 1.78}, "largest_move_of_a_host_atom_angstrom": {"within 5 Å": 0.33, "beyond": 0.1}, "included_correction_for_periodic_images_eV": 0.06}], "passivated_in_HSE06": [{"charge": "+2", "net_spin_moment_mu_B": 0, "atoms": [{"atom": "Ge271", "bonds_angstrom": {"O268": 1.767, "O266": 1.826, "O138": 1.846, "O74": 1.888, "O103": 1.952}, "iao_charge": 1.52}, {"atom": "H272", "bonds_angstrom": {"O216": 0.967}, "iao_charge": 0.39}, {"atom": "In36", "bonds_angstrom": {"O75": 2.091, "O206": 2.098, "O245": 2.137, "O261": 2.148, "O70": 2.25}, "iao_charge": 1.16, "iao_charge_in_the_clean_stack": 1.15}, {"atom": "O224", "bonds_angstrom": {"Zn50": 1.95, "Zn56": 2.029, "In38": 2.167, "In6": 2.212}, "bond_angles_degrees": [91.3, 92.7, 94.6, 109.8, 119.1, 143.0], "iao_charge": -1.09, "iao_charge_in_the_clean_stack": -1.1}, {"atom": "Zn44", "bonds_angstrom": {"O138": 1.878, "O193": 1.88, "O104": 2.05, "O74": 2.245}, "bond_angles_degrees": [75.6, 87.3, 103.6, 112.8, 115.7, 141.9], "iao_charge": 1.51, "iao_charge_in_the_clean_stack": 1.52}, {"atom": "O264", "bonds_angstrom": {"Al178": 1.781, "Ga11": 1.985, "In14": 2.102}, "bond_angles_degrees": [90.6, 109.1, 160.3], "iao_charge": -0.89, "iao_charge_in_the_clean_stack": -1.0}], "new_bonds_angstrom": {"Ga11–O264": 1.98, "In38–O224": 2.17, "Zn44–O104": 2.05, "O74–Ge271": 1.89, "O103–Ge271": 1.95, "O138–Ge271": 1.85, "O216–H272": 0.97, "O266–Ge271": 1.83, "O268–Ge271": 1.77}, "broken_bonds_angstrom": {"In36–O224": 3.67, "Zn44–O264": 2.8}, "largest_move_of_a_host_atom_angstrom": {"within 5 Å": 1.05, "beyond": 0.41}, "included_correction_for_periodic_images_eV": 0.19, "near_atoms_angstrom": {"O266": [0.74, 0.93, -1.2], "Ge271": [-0.55, 1.89, -0.34], "H272": [0.55, -1.89, 0.34], "O103": [-1.8, 0.87, -1.45], "O216": [0.65, -2.03, 1.3], "O246": [-2.03, -1.49, 0.13], "O268": [-1.46, 1.73, 1.17], "Zn47": [-1.25, -1.35, 1.79], "In6": [-0.37, -0.29, -2.63], "O138": [0.85, 2.91, 0.28], "O85": [-0.35, -2.32, -1.97], "O112": [2.89, -1.23, -0.14], "Al179": [2.64, -1.58, 1.57], "O74": [-1.34, 3.54, -0.84], "O224": [1.54, 0.1, -3.66], "In38": [1.49, 2.18, -3.07], "In14": [2.06, 2.98, 1.95], "Zn43": [1.05, -3.84, -1.8], "Ga11": [1.08, -4.13, 1.55], "In12": [-2.54, 3.67, 0.9], "O193": [0.5, -4.58, -0.12], "Zn44": [0.61, 4.59, -0.53], "O106": [2.74, -3.34, 1.82], "Zn56": [3.55, -0.08, -3.46], "O104": [1.01, 4.23, -2.51], "O70": [3.09, -4.11, -1.84], "Zn50": [0.74, -0.1, -5.42], "O245": [1.09, -3.94, -3.77], "O206": [4.37, -1.81, -3.02], "O264": [1.52, 5.0, 2.09], "In36": [3.1, -3.22, -3.91], "Al178": [1.25, 5.42, 3.8], "O75": [3.11, -2.78, -5.95], "O261": [3.43, -5.3, -4.34]}}], "hydrogen's_vibrations_in_r²SCAN": {"charge": "+2", "stretches_with_only_that_bond's_atoms_moving_per_cm": [{"bond": "O216–H272", "length_angstrom": 0.972, "with_H": {"harmonic": 3650, "anharmonic_fundamental": 3466}, "with_D": {"harmonic": 2657, "anharmonic_fundamental": 2559}}], "harmonic_modes_of_its_H_with_all_other_atoms_held_per_cm": [779, 897, 3549], "their_zero_point_energy_eV": {"H": 0.324, "D": 0.229}}, "higher_forms_with_the_passivant": {"charge +2": {"r²SCAN": [{"eV_higher": 0.55, "net_spin_moment_mu_B": 0, "new_bonds_angstrom": {"In38–O224": 2.16, "O74–Ge271": 1.99, "O103–Ge271": 1.86, "O138–Ge271": 1.81, "O266–Ge271": 1.97, "O266–H272": 0.99, "O268–Ge271": 1.74}, "broken_bonds_angstrom": {"In36–O224": 3.82, "In38–O266": 3.41}}, {"eV_higher": 0.63, "net_spin_moment_mu_B": 0, "new_bonds_angstrom": {"In38–O224": 2.16, "O74–Ge271": 1.91, "O103–Ge271": 1.96, "O104–H272": 0.96, "O138–Ge271": 1.84, "O266–Ge271": 1.84, "O268–Ge271": 1.78}, "broken_bonds_angstrom": {"In36–O224": 3.49}}, {"eV_higher": 0.79, "net_spin_moment_mu_B": 0, "new_bonds_angstrom": {"In38–O224": 2.16, "Zn44–O104": 2.27, "O74–Ge271": 1.96, "O103–Ge271": 1.86, "O138–Ge271": 1.81, "Al170–O222": 2.29, "O266–Ge271": 1.92, "O266–H272": 0.98, "O268–Ge271": 1.74}, "broken_bonds_angstrom": {"In36–O224": 3.81, "In38–O266": 3.66, "Zn59–O266": 3.32, "O97–Al187": 2.46, "Al165–O222": 2.71}}, {"eV_higher": 0.89, "net_spin_moment_mu_B": 0, "new_bonds_angstrom": {"Zn44–O104": 2.15, "O74–Ge271": 1.85, "O103–Ge271": 1.87, "O138–Ge271": 1.79, "O266–Ge271": 1.89, "O268–Ge271": 1.86, "O268–H272": 0.97}, "broken_bonds_angstrom": {"In12–O268": 2.59, "In29–O104": 2.8, "Zn44–O74": 2.62}}, {"eV_higher": 0.98, "net_spin_moment_mu_B": 0, "new_bonds_angstrom": {"In6–O132": 2.19, "In38–O138": 2.45, "Zn44–O104": 2.26, "O74–Ge271": 1.99, "O103–Ge271": 1.84, "O138–Ge271": 1.84, "O266–Ge271": 1.96, "O266–H272": 0.99, "O268–Ge271": 1.75}, "broken_bonds_angstrom": {"In10–O132": 2.97, "In38–O266": 3.28, "Zn41–O132": 2.84, "Zn59–O266": 2.52, "Al165–O222": 2.64}}, {"eV_higher": 1.14, "net_spin_moment_mu_B": 0, "new_bonds_angstrom": {"Zn44–O104": 2.01, "O74–Ge271": 1.82, "O103–Ge271": 1.77, "O138–Ge271": 1.73, "O138–H272": 1.31, "Al170–O222": 2.22, "O266–H272": 1.06, "O268–Ge271": 1.71}, "broken_bonds_angstrom": {"In29–O104": 3.13, "Zn44–O138": 2.69, "O97–Al187": 2.38, "Al165–O222": 2.71}}, {"eV_higher": 1.26, "net_spin_moment_mu_B": 0, "new_bonds_angstrom": {"Zn44–O104": 2.18, "O74–Ge271": 1.86, "O103–Ge271": 1.86, "O138–Ge271": 2.03, "O138–H272": 0.97, "O266–Ge271": 1.84, "O268–Ge271": 1.75}, "broken_bonds_angstrom": {"In29–O104": 2.7, "Zn59–O266": 2.7}}, {"eV_higher": 1.64, "net_spin_moment_mu_B": 0, "new_bonds_angstrom": {"Zn44–O104": 2.16, "O74–Ge271": 2.02, "O74–H272": 1.0, "O103–Ge271": 1.86, "O138–Ge271": 1.79, "Al170–O222": 2.24, "O266–Ge271": 1.94, "O268–Ge271": 1.77}, "broken_bonds_angstrom": {"In10–O74": 2.55, "In29–O104": 2.86, "Zn44–O74": 2.81, "O97–Al187": 2.4, "Al165–O222": 2.71}}]}}, "run_times": ["r²SCAN relaxation in our DFT code, 58 runs (270 to 271 atoms): 64 to 536 s each on 16 vCPUs (AMD EPYC, Intel Xeon).", "search of the defect's forms with the learned potential PET-MAD, 6 runs (270 to 271 atoms): 168 to 744 s each on 16 vCPUs (AMD EPYC, Intel Xeon).", "r²SCAN single point with a search for lower states in our DFT code, 7 runs (270 to 271 atoms): 128 to 210 s each on 16 vCPUs (AMD EPYC, Intel Xeon).", "r²SCAN rough single points on the proposed forms in our DFT code, 20 runs (270 to 271 atoms): 23 to 170 s each on 16 vCPUs (AMD EPYC, Intel Xeon).", "relaxations with a learned potential, and not DFT, 11 runs (270 to 271 atoms): 8 to 21 s each on one shared H100.", "HSE06 relaxation in our DFT code, 7 runs (270 to 271 atoms): 17 to 70 s each on one H200.", "HSE06 single point with a search for lower states in our DFT code (270 atoms): 598 s on 32 vCPUs (AMD EPYC).", "HSE06 single point with a search for lower states in our DFT code, 3 runs (270 to 271 atoms): 35 to 37 s each on one H200.", "HISS single point with a search for lower states in our DFT code, 2 runs (270 to 271 atoms): 50 to 54 s each on one H200.", "HISS single point with a search for lower states in our DFT code (270 atoms): 909 s on 32 vCPUs (Intel Xeon).", "TASK single point with a search for lower states in our DFT code, 2 runs (270 atoms): 136 to 225 s each on 16 vCPUs (AMD EPYC, Intel Xeon).", "r²SCAN displacements of hydrogen in our DFT code (271 atoms): 687 s on 16 vCPUs (AMD EPYC).", "HSE06 relaxation in our DFT code, 3 runs (271 atoms): 428 to 656 s each on 16 vCPUs (AMD EPYC, Intel Xeon).", "HSE06 relaxation in our DFT code (271 atoms): 1,209 s on 32 vCPUs (AMD EPYC).", "HSE06 single point with a search for lower states in our DFT code (271 atoms): 42 s on one H100."]}